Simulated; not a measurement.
{"formula": "Gd5O4(SeO3)2Br3", "space_group": "C2/m", "property": "electronic permittivity and Born charges", "method": {"name": "HSE06 perturbation theory, with the ions held, on the structure from r²SCAN, in its magnetic order", "program": "dft", "known_error": "In our tests of HSE06 on 15 magnetic insulators, beside four in which it gave no value or didn't finish, the electronic permittivity was typically 6% from the measured one, and no crystal's mean error was much over 10%, except in two compounds of Eu, whose values were 20 and 51% too high."}, "notes": ["The indices and the reflectance, at normal incidence, hold well below the gap and above the vibrations, and the polarisability is by Clausius and Mossotti's relation. A single permittivity is a mean over directions, and the single index and the reflectance follow from the mean electronic permittivity. The principal indices are listed lowest first, and the birefringence is their spread.", "Tensors have x along a and y in the plane of a and b, and a Born tensor is that of the atom at its site's listed position, with a row for each direction of the field. An element's sites are numbered in the structure's order.", "The structure's stability wasn't tested in HSE06.", "The remaining notes are on the crystal's structure and ground state.", "The gap in r²SCAN is typically 20 to 30% too narrow, by our tests.", "r²SCAN can choose the wrong magnetic order, or give one to a crystal that really has none."], "caution": "The crystal's structure or ground state is in some doubt; see the notes after the results.", "structure": {"cell": {"a": 12.444, "b": 5.506, "c": 10.126, "beta": 91.77}, "sites": [["Gd", "2a", 0, 0, 0], ["Gd", "4i", 0.2912, 0, 0.1014], ["Gd", "4i", 0.3925, 0, 0.7696], ["Se", "4i", 0.0835, 0, 0.6958], ["Br", "2d", 0, 0.5, 0.5], ["Br", "4i", 0.1796, 0, 0.3623], ["O", "4i", 0.2136, 0, 0.7403], ["O", "8j", 0.0466, 0.2363, 0.7998], ["O", "8j", 0.1463, 0.2533, 0.0579]], "relaxed_in": "r²SCAN", "starting_structure": "a calculated one from the Open Quantum Materials Database"}, "values": {"electronic_permittivity": 3.79, "refractive_index": 1.95, "principal_refractive_indices": [1.886, 1.959, 1.996], "birefringence": 0.111, "reflectance_below_the_gap": 0.103, "electronic_polarisability_Å3_per_formula_unit": 39.9, "electronic_permittivity_tensor": [[3.88, 0, -0.18], [0, 3.84, 0], [-0.18, 0, 3.66]], "born_charges_e": [{"site": "Gd1", "mean": 3.92, "tensor": [[4.64, 0, 0.27], [0, 3.27, 0], [0.28, 0, 3.85]]}, {"site": "Gd2", "mean": 3.74, "tensor": [[3.78, 0, -0.4], [0, 4.07, 0], [-0.4, 0, 3.37]]}, {"site": "Gd3", "mean": 4.17, "tensor": [[4.36, 0, -0.42], [0, 4.38, 0], [-0.63, 0, 3.78]]}, {"site": "Se", "mean": 3.24, "tensor": [[3.83, 0, -0.04], [0, 3.24, 0], [-0.01, 0, 2.65]]}, {"site": "Br1", "mean": -1.44, "tensor": [[-1.08, 0, 0.48], [0, -1.21, 0], [0.46, 0, -2.03]]}, {"site": "Br2", "mean": -1.25, "tensor": [[-1.22, 0, 0.27], [0, -1.32, 0], [0.16, 0, -1.2]]}, {"site": "O1", "mean": -2.02, "tensor": [[-3.79, 0, -0.85], [0, -1.25, 0], [-0.08, 0, -1.01]]}, {"site": "O2", "mean": -2.04, "tensor": [[-1.85, 0.5, 0.32], [0.42, -2.37, -0.73], [0.04, -0.24, -1.89]]}, {"site": "O3", "mean": -2.53, "tensor": [[-2.52, -0.21, 0.21], [-0.07, -2.71, -0.05], [0.25, -0.08, -2.36]]}]}, "ground_state": {"method": "r²SCAN", "program": "dft", "energy_above_hull_meV_per_atom": 0, "magnetic_order": "antiferromagnetic", "kind_of_order_is_decided_in_this_method": false}, "notes_on_the_results": {"notes": ["The remaining notes are on the crystal's structure and ground state.", "The magnetic order is undecided, since the lowest states are too close to rank with confidence."]}, "run_times": {"this_property": ["HSE06 single point (40 atoms, 9 k-points, spin-polarised): 44 s on 16 vCPUs (AMD EPYC).", "HSE06 DFPT permittivity and Born charges with their ground state (40 atoms, 9 k-points, further k-points of its own for the field's response, spin-polarised): 22 min on 32 vCPUs (Intel Xeon).", "Together these used 12 vCPU-hours."]}}